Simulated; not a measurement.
{"formula": "Sr3CaRu2O9", "space_group": "P2_1/c", "property": "band gap and magnetic moments under pressure", "method": {"name": "r²SCAN, from cells of slightly less and more volume with the shape and atoms relaxed, at 0 K", "program": "dft", "known_error": "In our tests of r²SCAN on nine mostly stiff crystals without moments, the gap's dE/d ln V was on average 1.0 eV from the measured one and its dE/dP 7 meV per GPa, though a soft crystal's error per GPa can be many times that, and those tests say nothing of a magnet's slopes."}, "notes": ["The remaining notes are on the crystal's structure and ground state.", "r²SCAN can choose the wrong magnetic order, or give one to a crystal that really has none."], "caution": "Some of these results are doubtful; see the notes after them.", "values": {"gap_slope_with_pressure_meV_per_GPa": -5.2, "gap_slope_with_log_volume_eV": 0.71, "least_direct_gap_slope_with_log_volume_eV": 0.64, "log_moment_slope_with_log_volume": 0.39, "hydrostatic_bulk_modulus_GPa": 138}, "structure": {"cell": {"a": 14.018, "b": 5.702, "c": 9.85, "beta": 89.99}, "sites": [["Sr", "4e", 0.0834, 0.0298, 0.6669], ["Sr", "4e", 0.2517, 0.5323, 0.4943], ["Sr", "4e", 0.4124, 0.0297, 0.3326], ["Ca", "2a", 0, 0, 0], ["Ca", "2b", 0.5, 0, 0], ["Ru", "4e", 0.169, 0.5017, 0.8299], ["Ru", "4e", 0.3303, 0.0029, 0.6632], ["O", "4e", 0.0714, 0.1969, 0.3972], ["O", "4e", 0.094, 0.7332, 0.3744], ["O", "4e", 0.115, 0.0132, 0.1554], ["O", "4e", 0.2281, 0.5112, 0.0188], ["O", "4e", 0.25, 0.218, 0.7816], ["O", "4e", 0.2719, 0.719, 0.7591], ["O", "4e", 0.3833, 0.2331, 0.0765], ["O", "4e", 0.4053, 0.6992, 0.0547], ["O", "4e", 0.4276, 0.011, 0.797]], "relaxed_in": "r²SCAN", "starting_structure": "a measured one from the Crystallography Open Database"}, "ground_state": {"method": "r²SCAN", "program": "dft", "energy_above_hull_meV_per_atom": 0, "band_gap_eV": 1.3, "magnetic_order": "antiferromagnetic"}, "notes_on_the_results": {"notes": ["With 2% less and more volume (steps of 0.02 in ln V), and the shape and atoms relaxed, in the same magnetic order, the pressure changes by +2.91 and −2.62 GPa, which is a bulk modulus of 138 GPa. Each 1% of volume changes a by 0.35%, b by 0.35% and c by 0.30%, and the angles too.", "The r²SCAN gap changes by −15 meV when squeezed and by +14 meV when stretched, so dE/d ln V is 0.71 eV and dE/dP is −5.2 meV per GPa.", "The least direct gap changes by −13 meV when squeezed and by +12 meV when stretched, so its dE/d ln V is 0.64 eV and its dE/dP is −4.7 meV per GPa.", "The integral of the spin density's size, which is 0.36 μB per atom, changes by −0.79% when squeezed and by +0.79% when stretched, so d ln m/d ln V is 0.39.", "A slope of under 1 eV in the volume is within the method's error, so even its sign is unsure.", "The remaining notes are on the crystal's structure and ground state.", "Without a U, the gap in r²SCAN of a compound with moments on an open d shell can be several times too narrow.", "The ground state leaves out spin–orbit coupling, which is strong on Ru, and can change or remove the moments, and with them the order and any gap."]}, "run_times": {"this_property": ["r²SCAN relaxation in a fixed cell, 7 runs (60 atoms, 48 k-points, spin-polarised): from 2.8 min (3 steps) to 4.2 min (5 steps) on 16 vCPUs (AMD EPYC), summing to 24 min.", "r²SCAN single point with band energies, 3 runs (60 atoms, 48 k-points, bands at 38 k-points, spin-polarised): 2.3 to 2.6 min each on 16 vCPUs (AMD EPYC), summing to 7.3 min.", "Together these used 8.4 vCPU-hours."]}}